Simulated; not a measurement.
{"formula": "CuMg2O3", "space_group": "C2/m", "property": "refractive index and optical absorption", "method": {"name": "r²SCAN by independent particles, moved to HSE06's gap, without excitons, local fields, phonons or spin–orbit coupling", "program": "dft", "known_error": "We have no test on magnets, and in our tests on 54 other crystals with direct gaps over 1.2 eV, it missed the refractive index measured below the gap by 3% on average."}, "notes": ["The onsets share the error of HSE06's gap. In our tests on nine magnetic oxides of copper, HSE06's gap was always wider than the measured one, by 1.4 eV on average.", "The remaining notes are on the crystal's structure and ground state.", "r²SCAN can choose the wrong magnetic order, or give one to a crystal that really has none."], "caution": "Some of these results are doubtful; see the notes after them.", "values": {"refractive_index_at_long_wavelengths": 1.99, "electronic_permittivity": 3.97, "refractive_index_at_589_nm": 2.08, "refractive_index_at_589_nm_by_polarisation": {"at 37° from c": 1.78, "at 24° from a": 1.95, "along b": 2.45}, "birefringence_at_long_wavelengths": 0.524, "birefringence_at_589_nm": 0.677, "abbe_number": 13, "onset_of_direct_absorption_at_1_per_μm_eV": 3.6, "onset_above_band_gap_eV": 0.14, "onset_of_direct_absorption_at_10_per_μm_eV": 3.69, "direct_absorption_at_589_nm_per_μm": 0, "efficiency_of_an_ideal_solar_cell_0.5_μm_thick_by_direct_absorption_percent": 0.8}, "structure": {"cell": {"a": 9.27, "b": 4.115, "c": 3.043, "beta": 102.52}, "sites": [["Cu", "2a", 0, 0, 0], ["Mg", "4i", 0.3323, 0, 0.3323], ["O", "2b", 0, 0.5, 0], ["O", "4i", 0.1732, 0, 0.7184]], "relaxed_in": "r²SCAN", "starting_structure": "a calculated one from the Open Quantum Materials Database"}, "ground_state": {"method": "r²SCAN", "program": "dft", "energy_above_hull_meV_per_atom": 60, "magnetic_order": "antiferromagnetic"}, "notes_on_the_results": {"notes": ["Every transition is moved up by 2.40 eV, which makes the least direct gap 3.60 eV, as in HSE06. The band gap in HSE06 is 3.45 eV, and without phonons nothing is absorbed between the two.", "The transition across r²SCAN's least direct gap is weak: its Kane energy 2|p|²/m is 0.04 eV, as a mean over polarisations. The first transition at that point whose mean Kane energy is 1 eV or more lies 0.62 eV higher. But absorption is strong just above that gap, so the transition across the least direct gap doesn't describe the edge.", "Some polarisation reaches 1 per μm at 3.60 eV, and at 3.69 eV all of them do, a spread of 0.10 eV. The first polarisation lies at 6° from b and the last at 46° from c, 89° apart.", "Up to 11 eV, the mean ε₂, smoothed, has peaks of 8.7 at 4.2 eV and 1.9 at 6.5 eV.", "The shift exceeds the gap that it corrects, so the strength of the absorption near the edge is uncertain. Where that absorption is strong, the index is uncertain too, even at long wavelengths. In a magnet one shift for all transitions is crude, and those within an ion's own shell, which colour many such crystals, are missing.", "The remaining notes are on the crystal's structure and ground state.", "The crystal's relaxation began in space group Immm with 6 atoms in the primitive cell, and didn't keep that symmetry.", "Against the structure on which the magnetic orders were first compared, the lowest one's relaxation strains the crystal by up to 7.3% and shifts atoms by up to 0.14 Å.", "Without a U, the gap in r²SCAN of a compound with moments on an open d shell can be several times too narrow."]}, "run_times": {"this_property": ["HSE06 single point with band energies (24 atoms, 36 k-points, bands at 10 k-points, spin-polarised): 67 s on 16 vCPUs (AMD EPYC).", "r²SCAN single point with independent-particle optics, 2 runs (24 atoms, 175 k-points, spin-polarised): 51 s (1 k-point for the optics, 29 empty bands) and 22 min (57 empty bands) on 16 vCPUs (AMD EPYC).", "Together these used 6.3 vCPU-hours."]}}